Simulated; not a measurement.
{"material": "Pt3Si", "space_group": "Pnma (62)", "method": "Plane-wave PAW DFT in our DFT code, on a perfect, fully ordered crystal, which may really be disordered, or stable only at another pressure or temperature. The main method, r²SCAN, relaxed it at 0 K within its space group, and searched its primitive cell for a lower electronic or magnetic state. Its Fermi surface is in r²SCAN, PBEsol, LAK (the meta-GGA of Lebeda, Aschebrock and Kümmel), HSE06 and r²SCAN with spin–orbit coupling, all from that structure and any moments, with no further search. Spin–orbit coupling is left out unless it's named. The interpolated bands were cut into sheets at a row of energies, for a thermal mean at 295 K, and Chambers's formula was summed over the electrons' semiclassical orbits on them, without magnetic breakdown. Except in any section on phonons, the scattering isn't calculated. Every state is assumed to have either the same mean free path λ or the same relaxation time, whose size then cancels from the weak-field Hall coefficient. In r²SCAN, PBEsol, LAK, HSE06 and r²SCAN with spin–orbit coupling the sheets are the program's coarser ones, since the run with the usual ones failed. The Hall tensors for assumed scattering in r²SCAN, PBEsol, LAK, HSE06 and r²SCAN with spin–orbit coupling, at 295 K, and any bands' parts of them, come instead from further runs, in which our own code summed the weak-field limit of Chambers's formula over the sheets' triangles, with no orbits. Those sheets were cut at the usual accuracy, though in LAK and HSE06 without the program's optional refinement.", "definitions": "The Hall tensor R is that of E = (R B) × J, and is negative for electrons. Its mean is a third of its trace. The Hall density is 1/|eR|, from that mean, and counts the carriers only for a single round pocket. ρλ is the resistivity times an equal path, and its mean is that of the mean conductivity. The Hall mobility is the size of the mean R over the mean resistivity, so in an anisotropic metal it mixes directions. It's left out where the anisotropy is extreme, or puts it above the mobility for every choice of axes. The ballistic conductance is per area of the named plane. x lies along a, y in the plane of a and b, and z at right angles to both.", "tests": "Our tests, as shares of a Hall tensor's largest component (or of 0.5e-10 m³/C, if that is more), for assumed scattering: in the main method, finer meshes and sheets moved about 4,000 metals' tensors at 0 K by a median 0.3%, about one in 100 by over 10%, and the worst by 56%. Our own sum over the triangles stands in for the orbits where the usual sheets failed, where ρλ differs over tenfold between directions, or where the tensors at 0 and 295 K lie very far apart. In PBEsol, VASP with BoltzTraP2 repeated 131 cells of up to 8 atoms within a median 2.5% for equal paths and 5% for equal times, though a tenth were over about 20% off, and the worst 73%. The finer settings moved the mean transverse magnetoresistance at 100 T nm by a median 0.3% of itself and up to 20%, where it's over 0.001%. HSE06's k-mesh is twice as coarse as the others', and neither it nor the phonons' meshes were tested.", "lab_check": "Our Hall coefficients missed their lab check, which was fixed beforehand for equal paths. In 15 nonmagnetic compounds at room temperature, two of them silicides and none an aluminide, the main method's differed from the measured ones by a median 59%, with one sign wrong, and 5 of 14 elements' signs were wrong too. For equal times the compounds' differed by 57%, with no sign wrong. With the phonons' own scattering they differed by 39%, with no sign wrong, in the 14 that gave a value. Most of the measurements are of films or were read off figures, and three doubtful ones were left out. Other studies of three of our worst misses, which we looked for only afterwards, differ from those used by up to tenfold and lie nearer to ours, so these figures may overstate our errors up to twofold.", "series": ["The Pt–Si system: Hall coefficients"], "doubts": ["Some of these results are doubtful; see the notes after them."], "with_the_phonons'_scattering": "Its phonons weren't calculated, so its stability is unchecked too.", "Hall_coefficient_at_295_K_for_assumed_scattering_1e-10_m3_C": {"r²SCAN": {"equal_mean_free_paths": {"field along a": 5.43, "field along b": -1.11, "field along c": 9.52, "mean": 4.61}, "equal_relaxation_times": {"field along a": 9.71, "field along b": 1.35, "field along c": 11.5, "mean": 7.51}}, "PBEsol": {"equal_mean_free_paths": {"field along a": 4.38, "field along b": 0.746, "field along c": 9.86, "mean": 4.99}, "equal_relaxation_times": {"field along a": 9.37, "field along b": 2.34, "field along c": 10.5, "mean": 7.39}}, "LAK": {"equal_mean_free_paths": {"field along a": 6.08, "field along b": -2.51, "field along c": 8.95, "mean": 4.17}, "equal_relaxation_times": {"field along a": 9.7, "field along b": -0.092, "field along c": 11.1, "mean": 6.89}}, "HSE06": {"equal_mean_free_paths": {"field along a": 5.78, "field along b": -4.61, "field along c": 9.84, "mean": 3.67}, "equal_relaxation_times": {"field along a": 10.9, "field along b": -2.77, "field along c": 11.7, "mean": 6.58}}, "r²SCAN with spin–orbit coupling": {"equal_mean_free_paths": {"field along a": 4.4, "field along b": 1.83, "field along c": 5.75, "mean": 3.99}, "equal_relaxation_times": {"field along a": 13.8, "field along b": 6.57, "field along c": 10.9, "mean": 10.4}}}, "its_mean_for_equal_paths": {"sign": "All 5 methods with a value have it positive, though they share that assumption.", "range_across_methods_1e-10_m3_C": 1.32, "as_percent_of_their_mean_size": 31.0}, "from_that_mean": {"r²SCAN": {"sign": "as of holes", "Hall_density_1e22_per_cm3": 1.35, "Hall_density_per_atom": 0.201, "Hall_mobility_for_each_nm_of_path_cm2_V_s": 1.61}, "PBEsol": {"sign": "as of holes", "Hall_density_1e22_per_cm3": 1.25, "Hall_density_per_atom": 0.186, "Hall_mobility_for_each_nm_of_path_cm2_V_s": 1.73}, "LAK": {"sign": "as of holes", "Hall_density_1e22_per_cm3": 1.5, "Hall_density_per_atom": 0.222, "Hall_mobility_for_each_nm_of_path_cm2_V_s": 1.47}, "HSE06": {"sign": "as of holes", "Hall_density_1e22_per_cm3": 1.7, "Hall_density_per_atom": 0.252, "Hall_mobility_for_each_nm_of_path_cm2_V_s": 1.22}, "r²SCAN with spin–orbit coupling": {"sign": "as of holes", "Hall_density_1e22_per_cm3": 1.56, "Hall_density_per_atom": 0.232, "Hall_mobility_for_each_nm_of_path_cm2_V_s": 1.07}}, "by_band_in_r²SCAN_for_equal_paths": {"about": "The bands near the Fermi level, upwards in energy, but for those with next to no part. Two that a screw axis sticks together on a face of the zone count as one.", "bands": [{"percent_of_the_conductivity": 3.6, "part_of_the_mean_Hall_coefficient_1e-10_m3_C": 1.87}, {"percent_of_the_conductivity": 50.2, "part_of_the_mean_Hall_coefficient_1e-10_m3_C": 15.6}, {"percent_of_the_conductivity": 46.2, "part_of_the_mean_Hall_coefficient_1e-10_m3_C": -12.8}]}, "magnetoresistance": {"about": "The rise of the resistivity in a field, in % and to no finer than 0.001, for equal paths. It depends only on the field times the path. A mean is over fields and currents along x, y and z. These values have no lab check.", "transverse_mean": {"r²SCAN": {"100 T nm": 4.4, "1000 T nm": 100.0}, "PBEsol": {"100 T nm": 4.4, "1000 T nm": 98.0}, "LAK": {"100 T nm": 4.4, "1000 T nm": 100.0}, "HSE06": {"100 T nm": 4.5, "1000 T nm": 100.0}, "r²SCAN with spin–orbit coupling": {"100 T nm": 3.8, "1000 T nm": 97.0}}, "longitudinal_mean": {"r²SCAN": {"100 T nm": 2.9, "1000 T nm": 41.0}, "PBEsol": {"100 T nm": 2.7, "1000 T nm": 40.0}, "LAK": {"100 T nm": 2.8, "1000 T nm": 39.0}, "HSE06": {"100 T nm": 2.8, "1000 T nm": 42.0}, "r²SCAN with spin–orbit coupling": {"100 T nm": 1.9, "1000 T nm": 27.0}}, "in_r²SCAN_at_100_T_nm": {"field along x": {"current along x": 2.7, "current along y": 3.0, "current along z": 4.0}, "field along y": {"current along x": 4.9, "current along y": 2.7, "current along z": 4.2}, "field along z": {"current along x": 5.9, "current along y": 4.5, "current along z": 3.2}}}, "Fermi_surface": {"r²SCAN": {"rho_lambda_1e-16_ohm_m2": {"along a": 35.0, "along b": 23.6, "along c": 29.3, "mean": 28.6}, "mean_speed_1e5_m_s": 4.84, "ballistic_conductance_1e15_S_m2": {"(001)": 0.256, "(100)": 0.232, "(010)": 0.295, "(110)": 0.258, "(101)": 0.246, "(011)": 0.27, "(111)": 0.256}}, "PBEsol": {"rho_lambda_1e-16_ohm_m2": {"along a": 35.6, "along b": 24.0, "along c": 29.5, "mean": 28.9}, "mean_speed_1e5_m_s": 4.52, "ballistic_conductance_1e15_S_m2": {"(001)": 0.253, "(100)": 0.228, "(010)": 0.292, "(110)": 0.254, "(101)": 0.244, "(011)": 0.267, "(111)": 0.253}}, "LAK": {"rho_lambda_1e-16_ohm_m2": {"along a": 34.4, "along b": 23.5, "along c": 29.3, "mean": 28.3}, "mean_speed_1e5_m_s": 4.86, "ballistic_conductance_1e15_S_m2": {"(001)": 0.257, "(100)": 0.235, "(010)": 0.297, "(110)": 0.261, "(101)": 0.247, "(011)": 0.272, "(111)": 0.258}}, "HSE06": {"rho_lambda_1e-16_ohm_m2": {"along a": 36.2, "along b": 24.8, "along c": 31.5, "mean": 30.1}, "mean_speed_1e5_m_s": 5.83, "ballistic_conductance_1e15_S_m2": {"(001)": 0.24, "(100)": 0.223, "(010)": 0.281, "(110)": 0.245, "(101)": 0.235, "(011)": 0.254, "(111)": 0.243}}, "r²SCAN with spin–orbit coupling": {"rho_lambda_1e-16_ohm_m2": {"along a": 48.8, "along b": 29.9, "along c": 37.6, "mean": 37.2}, "mean_speed_1e5_m_s": 3.99, "ballistic_conductance_1e15_S_m2": {"(001)": 0.196, "(100)": 0.173, "(010)": 0.228, "(110)": 0.196, "(101)": 0.184, "(011)": 0.213, "(111)": 0.198}}}, "at_0_K": {"Hall_coefficient_1e-10_m3_C": {"r²SCAN": {"equal_mean_free_paths": {"field along a": 5.01, "field along b": -0.538, "field along c": 12.5, "mean": 5.67}, "equal_relaxation_times": {"field along a": 9.95, "field along b": 2.14, "field along c": 14.0, "mean": 8.7}}}, "largest_change_of_a_component_with_finer_meshes_and_sheets_in_r²SCAN": {"equal_mean_free_paths": {"1e-10_m3_C": 0.014, "percent_of_the_largest_component": 0.1}, "equal_relaxation_times": {"1e-10_m3_C": 0.012, "percent_of_the_largest_component": 0.1}}}, "copper_calculated_likewise": {"Hall_coefficient_at_295_K_1e-10_m3_C": {"with_the_phonons'_scattering": {"r²SCAN": -0.399, "PBEsol": -0.389, "RPBE": -0.477}, "equal_mean_free_paths": {"r²SCAN": -0.357, "PBEsol": -0.358, "LAK": -0.35, "HSE06": -0.375}, "equal_relaxation_times": {"r²SCAN": -0.452, "PBEsol": -0.453, "LAK": -0.444, "HSE06": -0.472}}, "transverse_magnetoresistance_at_100_T_nm_percent": {"r²SCAN": 0.027, "PBEsol": 0.027, "LAK": 0.027, "HSE06": 0.028}}, "structure_in_r²SCAN": {"conventional_cell": {"lengths_A": [5.6583, 7.5706, 5.5431], "angles_deg": [90.0, 90.0, 90.0]}, "primitive_vectors_A": [[5.6583, 0.0, 0.0], [0.0, 7.5706, 0.0], [0.0, 0.0, 5.5431]], "fractional_sites": [["Pt", 0.0041, 0.25, 0.0798], ["Pt", 0.4959, 0.75, 0.5798], ["Pt", 0.9959, 0.75, 0.9202], ["Pt", 0.5041, 0.25, 0.4202], ["Pt", 0.1805, 0.0484, 0.6866], ["Pt", 0.3195, 0.9516, 0.1866], ["Pt", 0.8195, 0.5484, 0.3134], ["Pt", 0.6805, 0.4516, 0.8134], ["Pt", 0.8195, 0.9516, 0.3134], ["Pt", 0.6805, 0.0484, 0.8134], ["Pt", 0.1805, 0.4516, 0.6866], ["Pt", 0.3195, 0.5484, 0.1866], ["Si", 0.4123, 0.25, 0.9976], ["Si", 0.0877, 0.75, 0.4976], ["Si", 0.5877, 0.75, 0.0024], ["Si", 0.9123, 0.25, 0.5024]]}, "notes_on_the_results": {"doubts": ["For a field along at least one axis, the Hall coefficient's sign depends on the scattering.", "In r²SCAN its bands' parts of the mean Hall coefficient for equal paths nearly cancel, so unequal scattering could change even its sign."]}, "run_times": ["r²SCAN relaxation of the crystal, with a search for lower electronic states, in our DFT code (16 atoms): 691 s on 32 vCPUs (Intel Xeon).", "r²SCAN Fermi sheets at 295 K, with their orbits in a magnetic field, in our DFT code, in which at least one calculation stopped for want of memory: 336 s on 16 vCPUs (AMD EPYC 9755).", "r²SCAN Fermi sheets at 295 K, with their orbits in a magnetic field, in our DFT code (16 atoms): 107 s on 16 vCPUs (AMD EPYC 9755).", "r²SCAN Fermi sheets at 0 K, with their orbits in a magnetic field, in our DFT code, 2 runs (16 atoms): 150 to 298 s each on 16 vCPUs (Intel Xeon).", "PBEsol Fermi sheets at 295 K, with their orbits in a magnetic field, in our DFT code, in which at least one calculation stopped for want of memory: 791 s on 16 vCPUs (Intel Xeon).", "PBEsol Fermi sheets at 295 K, with their orbits in a magnetic field, in our DFT code (16 atoms): 103 s on 16 vCPUs (AMD EPYC 9755).", "LAK Fermi sheets at 295 K, with their orbits in a magnetic field, in our DFT code, in which at least one calculation stopped for want of memory: 703 s on 16 vCPUs (Intel Xeon).", "LAK Fermi sheets at 295 K, with their orbits in a magnetic field, in our DFT code (16 atoms): 160 s on 16 vCPUs (Intel Xeon).", "HSE06 Fermi sheets at 295 K, with their orbits in a magnetic field, in our DFT code, in which at least one calculation stopped for want of memory: 804 s on 16 vCPUs (Intel Xeon).", "HSE06 Fermi sheets at 295 K, with their orbits in a magnetic field, in our DFT code (16 atoms): 232 s on 16 vCPUs (Intel Xeon).", "r²SCAN with spin–orbit coupling Fermi sheets at 295 K, with their orbits in a magnetic field, in our DFT code, in which at least one calculation stopped for want of memory: 1,084 s on 16 vCPUs (Intel Xeon).", "r²SCAN with spin–orbit coupling Fermi sheets at 295 K, with their orbits in a magnetic field, in our DFT code (16 atoms): 407 s on 16 vCPUs (Intel Xeon).", "r²SCAN Fermi sheets at 295 K, for the sum over their triangles, in our DFT code (16 atoms): 442 s on 16 vCPUs (AMD EPYC).", "PBEsol Fermi sheets at 295 K, for the sum over their triangles, in our DFT code, 2 runs (16 atoms): 117 to 362 s each on 16 vCPUs (AMD EPYC).", "LAK Fermi sheets at 295 K, for the sum over their triangles, in our DFT code (16 atoms): 228 s on 16 vCPUs (Intel Xeon).", "HSE06 Fermi sheets at 295 K, for the sum over their triangles, in our DFT code (16 atoms): 182 s on 16 vCPUs (Intel Xeon).", "r²SCAN with spin–orbit coupling Fermi sheets at 295 K, for the sum over their triangles, in our DFT code (16 atoms): 648 s on 16 vCPUs (AMD EPYC).", "r²SCAN with spin–orbit coupling Fermi sheets at 295 K, for the sum over their triangles, in our DFT code, in which at least one calculation stopped for want of memory (16 atoms): 442 s on 16 vCPUs (Intel Xeon).", "r²SCAN with spin–orbit coupling Fermi sheets at 295 K, for the sum over their triangles, in our DFT code (16 atoms): 904 s on 32 vCPUs (AMD EPYC)."]}